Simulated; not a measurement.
{"formula": "Cu5O4(AsO4)2", "space_group": "P-1", "property": "altermagnetism and spin splitting", "method": {"name": "r²SCAN", "program": "dft", "known_error": "Its classing of a given order agreed with a second analysis for all 137 antiferromagnets in our tests, so it is as sure as the calculated order and structure."}, "notes": ["The remaining notes are on the crystal's structure and ground state.", "r²SCAN can choose the wrong magnetic order, or give one to a crystal that really has none."], "caution": "The crystal's structure or ground state is in some doubt; see the notes after the results.", "values": {"is_altermagnet": false, "largest_spin_moment_within_a_sphere_μB": 0.63}, "structure": {"cell": {"a": 5.965, "b": 6.039, "c": 7.059, "alpha": 110.98, "beta": 97.99, "gamma": 106.15}, "sites": [["Cu", "1a", 0, 0, 0], ["Cu", "2i", 0.3251, -0.0029, 0.3428], ["Cu", "2i", 0.3323, 0.4985, 0.3182], ["As", "2i", 0.183, 0.4642, 0.8119], ["O", "2i", 0.0036, 0.6178, 0.7468], ["O", "2i", 0.0103, 0.1645, 0.783], ["O", "2i", 0.3119, 0.1708, 0.1771], ["O", "2i", 0.3332, 0.3959, 0.6197], ["O", "2i", 0.347, 0.64, 0.0573], ["O", "2i", 0.3551, 0.8187, 0.5007]], "relaxed_in": "r²SCAN", "starting_structure": "a calculated one from the Alexandria database"}, "ground_state": {"method": "r²SCAN", "program": "dft", "energy_above_hull_meV_per_atom": 68, "magnetic_order": "antiferromagnetic"}, "notes_on_the_results": {"notes": ["In the calculated order, spins are opposed in all of the Cu1–Cu1 pairs at 5.96 Å and in all at 6.04 Å. An element's sites are numbered as they come in the structure. The real crystal's pattern can be another.", "It isn't an altermagnet, since a translation takes one spin's atoms to the other's, which makes the two spins' bands the same at every k-point. None of the orders that were searched is one.", "The remaining notes are on the crystal's structure and ground state.", "Without a U, the gap in r²SCAN of a compound with moments on an open d shell can be several times too narrow."]}}